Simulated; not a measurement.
{"formula": "Sr2Cu2ZrSe5", "space_group": "C2/m", "property": "lattice thermal conductivity", "of": {"temperature_K": 300}, "method": {"name": "the phonons' Boltzmann equation with three-phonon, four-phonon and isotope scattering, and wave-like tunnelling between branches, on forces from r²SCAN", "program": "The DFT code, phono3py 4.13 and FourPhonon 1.3, with our own scripts for the force constants", "known_error": "In our test of r²SCAN near 300 K on 7 crystals with such strongly damped phonons, it was typically a factor of 1.4 from the measured value, and mostly too low."}, "notes": ["The crystal is taken as perfectly ordered, and any mixing of its elements on one kind of site, as in a solid solution, would usually lower the conductivity, and greatly if their masses differ widely.", "The conductivity is a mean over directions, for the perfect lattice as it is at 0 K, whether or not that survives to this temperature.", "The force constants were fitted to the forces in 142 randomly displaced supercells, without the long-range forces of Born charges, for which the crystal's gap in r²SCAN is too narrow.", "The strongest bonds set the cubic forces' share, which says little of a loosely held atom.", "The carriers' medians are weighted by the heat that each mode carries, and that of the free path needn't be the product of the other two. These medians follow whichever modes still carry the heat, so more scattering can raise them.", "The carriers' speed along a direction is only its part that way, and the figures that name no direction are of the mean.", "Branches are counted from the lowest at each wavevector.", "The phonons' mesh has 1,050 wavevectors, and a listed mode's share of the heat is that of all its equivalent wavevectors together. The modes nearest Γ also stand for the longer waves that the mesh misses, so their shares, and those of the lowest frequencies, depend on the mesh. The four-phonon rates are sampled at random, so the lifetime and share of a mode that is scattered mostly that way can be far off.", "Tunnelling between branches is in the conductivity, and is left out of the shares of the heat and of the medians.", "An element's sites are numbered in the order in which the structure lists them.", "Wavevectors q are in the reciprocal axes of the conventional cell.", "The remaining notes are on the crystal's structure and ground state.", "r²SCAN puts Cu's and Ag's filled d levels too high, so such a compound's gap is typically 0.6 to 1.1 eV too narrow, and can close."], "caution": "Some of these results are doubtful; see the notes after them.", "structure": {"cell": {"a": 13.59, "b": 4.043, "c": 9.511, "beta": 116.08}, "sites": [["Sr", "4i", 0.1717, 0, 0.7013], ["Cu", "4i", 0.4467, 0, 0.7157], ["Zr", "2a", 0, 0, 0], ["Se", "2d", 0, 0.5, 0.5], ["Se", "4i", 0.1555, 0, 0.3023], ["Se", "4i", 0.3809, 0, 0.0545]], "relaxed_in": "r²SCAN", "starting_structure": "a calculated one, made by putting other elements into a structure from the Materials Project or the Crystallography Open Database and relaxing it with the learned potential PET-OMat"}, "values": {"conductivity_W_per_m_K": 1.1, "conductivity_by_axis_W_per_m_K": {"a": 0.85, "b": 1.8, "c": 0.68}, "principal_conductivities_W_per_m_K": [0.68, 0.89, 1.8], "isotopically_pure_conductivity_W_per_m_K": 1.1, "conductivity_in_100_nm_grains_W_per_m_K": 0.98, "conductivity_by_axis_within_one_100_nm_grain_W_per_m_K": {"a": 0.68, "b": 1.7, "c": 0.54}, "frequency_below_which_heat_is_carried_in_100_nm_grains_cm-1": {"50%": 53, "90%": 112}, "percent_of_heat_by_the_lowest_three_branches_in_100_nm_grains": 52, "lattice_thermal_diffusivity_mm2_per_s": 0.67, "isochoric_heat_capacity_MJ_per_m3_K": 1.7, "heat_carriers": {"median_free_path_nm": 8.1, "median_speed_km_per_s": 1.9, "median_lifetime_ps": 3.9, "percent_of_heat_capacity_that_carries_half_the_heat": 1.4}, "heat_carriers_along_the_best_direction": {"median_speed_km_per_s": 1.5, "median_lifetime_ps": 2.9, "percent_of_heat_capacity_that_carries_half_the_heat": 2.2}, "heat_carriers_along_the_worst_direction": {"median_speed_km_per_s": 1.3, "median_lifetime_ps": 9.4, "percent_of_heat_capacity_that_carries_half_the_heat": 0.2}, "frequency_below_which_heat_is_carried_cm-1": {"50%": 43, "90%": 106}, "percent_of_heat_by_frequency_cm-1": {"0 to 20": 17, "20 to 40": 30, "40 to 60": 20, "60 to 80": 15, "80 to 100": 7, "100 to 120": 4, "120 to 140": 1, "140 to 160": 3, "over 160": 3}, "percent_of_heat_by_branch": {"1": 16, "2": 23, "3": 19, "4": 6, "5": 6, "6": 5, "7 to 30": 24}, "modes_that_carry_the_most_heat": [{"branch": 3, "at": "q = (0, 0, 1/7)", "equivalent_wavevectors": 2, "frequency_cm-1": 20, "speed_km_per_s": 3.5, "lifetime_ps": 29, "percent_of_heat": 2.3}, {"branch": 3, "at": "q = (1/5, 0, 0)", "equivalent_wavevectors": 2, "frequency_cm-1": 21, "speed_km_per_s": 3.7, "lifetime_ps": 25, "percent_of_heat": 2.3}, {"branch": 3, "at": "q = (1/5, 0, −1/7)", "equivalent_wavevectors": 2, "frequency_cm-1": 23, "speed_km_per_s": 3.8, "lifetime_ps": 22, "percent_of_heat": 2.2}, {"branch": 2, "at": "q = (1/5, 1/15, −1/7)", "equivalent_wavevectors": 4, "frequency_cm-1": 20, "speed_km_per_s": 2.4, "lifetime_ps": 30, "percent_of_heat": 2.0}, {"branch": 2, "at": "q = (0, 1/15, 0)", "equivalent_wavevectors": 2, "frequency_cm-1": 14, "speed_km_per_s": 2.6, "lifetime_ps": 33, "percent_of_heat": 1.6}, {"branch": 2, "at": "q = (1/5, 1/15, 0)", "equivalent_wavevectors": 4, "frequency_cm-1": 19, "speed_km_per_s": 2.3, "lifetime_ps": 24, "percent_of_heat": 1.5}, {"branch": 3, "at": "q = (1/5, 1/15, −1/7)", "equivalent_wavevectors": 4, "frequency_cm-1": 32, "speed_km_per_s": 3.9, "lifetime_ps": 7.7, "percent_of_heat": 1.4}, {"branch": 3, "at": "q = (0, 1/15, 1/7)", "equivalent_wavevectors": 4, "frequency_cm-1": 30, "speed_km_per_s": 4.0, "lifetime_ps": 7.1, "percent_of_heat": 1.3}], "heat_capacity_weighted_anharmonic_linewidth_percent_of_frequency": 5.1, "cubic_forces_at_classical_thermal_displacements_percent_of_harmonic": 23, "four_phonon_percent_of_heat_carrying_phonons_scattering": 16, "tunnelling_percent_of_conductivity": 19}, "ground_state": {"method": "r²SCAN", "program": "dft", "energy_above_hull_meV_per_atom": 7, "magnetic_order": "none"}, "notes_on_the_results": {"notes": ["The direction of the lowest principal value lies 1° from c.", "The conductivity would be 20% higher without four-phonon scattering, and 2% lower in the relaxation-time approximation.", "Our own correction for the longest sound waves, which phono3py's mesh samples poorly, gives 9% of the conductivity.", "The grains' walls are taken to scatter every phonon. The conductivity in grains includes 0.22 W/(m K) of tunnelling, which was calculated again with the walls' scattering added to the modes' widths. The values by axis within one grain include tunnelling.", "Tunnelling isn't calculated again for the mean values without four-phonon scattering and with one isotope of each element, but is held at 0.22 W/(m K).", "By the fitted force constants, the lowest optical mode at Γ is 44 cm⁻¹, moving the atoms mostly along b, with 49% of its kinetic energy on Zr, 26% on Se (19% on Se3) and 21% on Cu; and the lowest mode of the waves that double the cell, at the zone-boundary point q = (1, 0, 0), is 33 cm⁻¹, moving the atoms mostly along b, with 37% of its kinetic energy on Cu, 35% on Se (22% on Se2 and 13% on Se1) and 26% on Sr. Under 40 cm⁻¹ the fit can be off by tens of cm⁻¹, and can hide a weak instability. A mode can be low because its atoms are heavy, so these shares needn't show which atom is held most loosely.", "At 300 K its phonons are strongly damped. Heat then also shifts their frequencies, which is left out, and can change the value by a third or more.", "A separate calculation of its harmonic spectrum, by frozen waves, found no imaginary mode at its own wavevectors."]}, "run_times": {"this_property": ["Drawing of randomly displaced supercells: 2 s on 4 vCPUs (AMD EPYC).", "r²SCAN single point, 146 runs: from 13 s (30 atoms, 3×3×3 k-mesh) to 68 s (50 atoms, 40 k-points) on 16 vCPUs, summing to 72 min.", "phono3py and FourPhonon, phonon Boltzmann transport with three-phonon scattering and randomly sampled four-phonon processes, after a fit of force constants to given forces (10 atoms, 1,050 three-phonon q-points): 7.7 min on 16 vCPUs (AMD EPYC).", "Together these used 21 vCPU-hours."]}}